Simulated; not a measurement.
{"formula": "Mn2Al", "space_group": "I4/mmm", "property": "optical response and colour of a metal", "method": {"name": "r²SCAN", "program": "dft", "known_error": "In our tests on 21 metals, its reflectance near 633 nm missed the measured one by 4 percentage points in the median, but by 19 to 28 in copper, TiN and AuAl₂, and in an earlier test by 38 in VN."}, "notes": ["The spectrum is that of independent particles, without local fields or spin–orbit coupling. The free electrons' damping isn't calculated, but taken as 0.1 eV. The transitions between bands are smeared by 0.1 eV, and their lifetimes, which would smooth peaks and dips, are left out.", "A reflectance is a flat surface's at normal incidence, and the colour is that of its mirror reflection in daylight. They and ε are means over polarisations. The film is free-standing and has that mean ε, and the sunlight is AM1.5G. The sphere is far smaller than the wavelength, and a value for a range is a mean over photon energy. The dip is the lowest clear local minimum from 390 to 750 nm, and its place is only rough.", "These are the figures of the magnetic order that is given, and can change much with that order. The plasma energy and colour can be far off if the moments are false.", "The lowest plasmon is taken as the first energy at which ε₁ rises through zero with an ε₂ under 2, or under 5 if that zero is sharp. The strongest peak of energy loss can lie far higher. Over 8 eV ε₁ often grazes zero, so the plasmon can be many eV wide, and another zero could have counted. Its energy hasn't been tested against measurement.", "The remaining notes are on the crystal's structure and ground state.", "r²SCAN can give a metal moments that are too large, or that the real one lacks, and can choose the wrong order.", "r²SCAN's large moments on Mn made several metals' volumes over 5% too large in our tests."], "caution": "The crystal's structure or ground state is in some doubt; see the notes after the results.", "structure": {"cell": {"a": 2.751, "c": 10.715}, "sites": [["Mn", "4e", 0, 0, 0.3328], ["Al", "2a", 0, 0, 0]], "relaxed_in": "r²SCAN", "starting_structure": "a calculated one from the Open Quantum Materials Database"}, "values": {"unscreened_plasma_energy_of_free_electrons_eV": 4.06, "least_unscreened_plasma_energy_over_polarisations_eV": 2.81, "polarisation_of_plasmon_and_onset": "along c", "lowest_plasmon_eV": 16.34, "interband_onset_eV": null, "reflectance_percent": {"450 nm": 46, "550 nm": 49, "633 nm": 52, "650 nm": 53}, "permittivity_at_633_nm": {"ε1": 2.4, "ε2": 18}, "dip_in_reflectance": {"wavelength_nm": 420, "reflectance_percent": 44}, "interband_ε2": {"0.5 eV": 26, "0.75 eV": 34, "1 eV": 26, "1.25 eV": 24, "1.5 eV": 28, "2 eV": 18, "3 eV": 14, "5 eV": 7.3}, "colour_CIELAB": {"L*": 76, "a*": -1, "b*": 4, "C*": 4}, "sunlight_absorbed_by_an_opaque_piece_percent": 45, "daylight_through_a_10_nm_film_percent": 24, "width_of_hyperbolic_range_eV": 0.0, "absorption_of_a_small_sphere_in_water_um2_per_um3": {"400 to 700 nm": 14, "700 to 1350 nm": 4.7}, "mean_interband_ε2_from_800_to_2500_nm": 29}, "ground_state": {"method": "r²SCAN", "program": "dft", "energy_above_hull_meV_per_atom": 38, "magnetic_order": "antiferromagnetic"}, "notes_on_the_results": {"notes": ["The free electrons' plasma energy is 4.06 eV (2.8 across c and 5.8 along c). The plasmon is given for light polarised along c, where the crystal conducts best. That polarisation's ε₁ first rises through zero at 2.23 eV, but with an ε₂ of 10 that is too damped to count as a plasmon. The lowest zero that is sharp, or has little loss, is the plasmon at 16.34 eV.", "Up to 8 eV, the mean ε₂ of the transitions between bands has local peaks of 34 at 0.7 eV, 29 at 1.4 eV, 19 at 4.2 eV and 9.1 at 5.6 eV. For light polarised along c, the ε₂ of the transitions between bands is already over 1 at 0.3 eV, the lowest energy that is looked at, so no onset is given. A clear window, in which it stays under 1 just above the plasmon, is looked for only where the plasmon lies under 5 eV.", "At 633 nm, by axis, ε is 5.8 + 21i across c and −4.4 + 14i along c. Depending on the polarisation, it reflects 51% across c and 55% along c, a contrast of 4 points.", "The absorption of a small sphere of it in water has no strong, clear peak between 0.5 and 5 eV, but rises to 66 μm² per μm³ by 5 eV. The sphere's plasmon needs ε₁ near −3.5 and a small ε₂.", "From 0.37 eV to 2.23 eV, ε₁ is negative for one polarisation and positive for another, and that is the widest of several such stretches. But to count as hyperbolic it has to be larger in size than ε₂ in both, and no such range is 0.05 eV wide. Within that stretch it comes nearest at 0.48 eV, where ε is 24 + 32i across c and −96 + 51i along c.", "The remaining notes are on the crystal's structure and ground state.", "The crystal's relaxation moved far from the starting structure."]}, "run_times": {"this_property": ["r²SCAN single point with independent-particle optics (3 atoms, 6,561 k-points, 24 empty bands, spin-polarised): 9.8 min on 4 vCPUs (AMD EPYC)."]}}